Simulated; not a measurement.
{"formula": "Cu2ZnSiTe2Se2", "space_group": "Fmm2", "property": "Raman spectrum", "method": {"name": "harmonic modes at Γ, from force constants, Born charges and Raman tensors by perturbation theory in r²SCAN, with Placzek's formula for a powder's areas at 532 nm and 300 K, off resonance", "program": "The DFT code, with our own scripts for the modes, their symmetries and their areas", "known_error": "In our tests on 40 insulators, half of 110 measured Raman lines were met within 1.4%, and nine in ten within 7%."}, "notes": ["Strongest means of largest area. Widths aren't calculated, and a narrow line may stand taller.", "Only a few kinds of bond are examined in naming a mode's motion, so it may also stretch others.", "Copper's filled 3d levels lie too high in r²SCAN, which often makes the gap far too narrow, so the electrons' response may be several times too large.", "Stability away from Γ wasn't calculated.", "The values leave out spin–orbit coupling.", "The remaining notes are on the crystal's structure and ground state.", "r²SCAN puts Cu's and Ag's filled d levels too high, so such a compound's gap is typically 0.6 to 1.1 eV too narrow, and can close."], "caution": "Some of these results are doubtful; see the notes after them.", "structure": {"cell": {"a": 8.094, "b": 8.215, "c": 11.456}, "sites": [["Cu", "8b", 0.25, 0.25, 0], ["Zn", "4a", 0, 0, 0.2297], ["Si", "4a", 0, 0, 0.7298], ["Te", "8c", 0, 0.2421, 0.8653], ["Se", "8d", 0.2351, 0, 0.6103]], "relaxed_in": "r²SCAN", "starting_structure": "a calculated one from the Open Quantum Materials Database"}, "values": {"lines_allowed_by_symmetry": 21, "strongest_line_cm-1": null, "strongest_line_percent_of_area": null, "strongest_line_efficiency_1e-9_per_cm_per_sr": null, "total_efficiency_1e-9_per_cm_per_sr": null, "lines": [{"frequency_cm-1": 57, "symmetry": "B1", "area_percent_of_strongest": null, "kinetic_energy_and_motion": "Zn 35%, Se 25%, Cu 19%"}, {"frequency_cm-1": 60, "symmetry": "B2", "area_percent_of_strongest": null, "kinetic_energy_and_motion": "Cu 32%, Te 32%, Zn 18%"}, {"frequency_cm-1": 72, "symmetry": "A2", "area_percent_of_strongest": null, "kinetic_energy_and_motion": "Cu 65%, Te 27%"}, {"frequency_cm-1": 90, "symmetry": "B2", "area_percent_of_strongest": null, "kinetic_energy_and_motion": "Te 56%, Cu 36%"}, {"frequency_cm-1": 91, "symmetry": "A1", "area_percent_of_strongest": null, "kinetic_energy_and_motion": "Te 41%, Zn 41%"}, {"frequency_cm-1": 97, "symmetry": "B1", "area_percent_of_strongest": null, "kinetic_energy_and_motion": "Cu 50%, Se 39%"}, {"frequency_cm-1": 145, "symmetry": "B1", "area_percent_of_strongest": null, "kinetic_energy_and_motion": "Zn 43%, Cu 28%, Se 27%"}, {"frequency_cm-1": 150, "symmetry": "A1", "area_percent_of_strongest": null, "kinetic_energy_and_motion": "Cu 74%, Te 17%"}, {"frequency_cm-1": 157, "symmetry": "B2", "area_percent_of_strongest": null, "kinetic_energy_and_motion": "Cu 61%, Zn 19%, Te 19%"}, {"frequency_cm-1": 157, "symmetry": "A2", "area_percent_of_strongest": null, "kinetic_energy_and_motion": "Te 57%, Se 36%"}, {"frequency_cm-1": 158, "symmetry": "A1", "area_percent_of_strongest": null, "kinetic_energy_and_motion": "Te 49%, Se 42%"}, {"frequency_cm-1": 176, "symmetry": "B1", "area_percent_of_strongest": null, "kinetic_energy_and_motion": "Cu 55%, Te 40%"}, {"frequency_cm-1": 180, "symmetry": "A1", "area_percent_of_strongest": null, "kinetic_energy_and_motion": "Se 64%, Te 32%"}, {"frequency_cm-1": 180, "symmetry": "B1", "area_percent_of_strongest": null, "kinetic_energy_and_motion": "Se 63%, Cu 27%; stretches Cu–Se"}, {"frequency_cm-1": 181, "symmetry": "B2", "area_percent_of_strongest": null, "kinetic_energy_and_motion": "Zn 52%, Te 40%"}, {"frequency_cm-1": 191, "symmetry": "B2", "area_percent_of_strongest": null, "kinetic_energy_and_motion": "Se 55%, Cu 41%; stretches Cu–Se"}, {"frequency_cm-1": 194, "symmetry": "A1", "area_percent_of_strongest": null, "kinetic_energy_and_motion": "Se 47%, Zn 36%, Te 16%"}, {"frequency_cm-1": 200, "symmetry": "A2", "area_percent_of_strongest": null, "kinetic_energy_and_motion": "Se 55%, Cu 28%, Te 16%; stretches Cu–Se"}, {"frequency_cm-1": 342, "symmetry": "B1", "area_percent_of_strongest": null, "kinetic_energy_and_motion": "Si 83%, Se 16%; stretches Si–Se"}, {"frequency_cm-1": 346, "symmetry": "B2", "area_percent_of_strongest": null, "kinetic_energy_and_motion": "Si 90%"}, {"frequency_cm-1": 372, "symmetry": "A1", "area_percent_of_strongest": null, "kinetic_energy_and_motion": "Si 86%; stretches Si–Se"}], "optical_modes_by_where_symmetry_allows_them": {"Raman": "3A2", "Raman and infrared": "6A1 + 6B1 + 6B2"}, "mean_electronic_permittivity": 9.94}, "ground_state": {"method": "r²SCAN", "program": "dft", "energy_above_hull_meV_per_atom": 48, "magnetic_order": "none"}, "notes_on_the_results": {"notes": ["In r²SCAN the least direct gap is only 0.45 eV, under our limit of 0.7 eV, below which a response of third order depends strongly on the gap, and may not be converged. So the lines' areas are unsettled, and nothing that rests on them counts as a value.", "By the unsettled areas, the line of largest area, at 180 cm⁻¹ and of symmetry A1, has an efficiency of 17235 × 10⁻⁹ per cm and steradian, and 42% of the area of all the transverse lines. Together, they have 41341 × 10⁻⁹ per cm and steradian.", "A spectrum might not resolve the strongest and the lines at 180.2 and 180.9 cm⁻¹. As one line, they would have an efficiency of 21148 × 10⁻⁹ per cm and steradian, but only vibrations that symmetry makes equal count as one line here.", "In the vibration at 180 cm⁻¹, with the largest move of an atom taken as 0.1 Å, the first-order changes of length include +0.07 Å for Si–Se (2.34 Å long), −0.06 Å for Cu–Se (2.41 Å long), +0.08 Å for Si–Te (2.52 Å long), +0.02 Å for Zn–Se (2.54 Å long), −0.02 Å for Cu–Te (2.55 Å long) and −0.02 Å for Zn–Te (2.63 Å long).", "With a least direct gap of only 0.45 eV in r²SCAN, the Raman strengths are rough, and in our test a gap of 1.2 eV gave ZnO the wrong strongest line. They grow fast as a gap narrows, so any error in the gap shows in them, and a laser of 2.33 eV that is near the real gap, or above it, gives other strengths, by resonance.", "Polar modes are given at their transverse frequencies, with only the Raman area that is scattered within about 15 cm⁻¹ of those. Their longitudinal and oblique waves scatter at other frequencies, up to 381 cm⁻¹, and are left out of the lines, the total and the shares."]}, "run_times": {"this_property": ["r²SCAN DFPT Γ-point phonons, permittivity and Born charges with their ground state (8 atoms, 200 k-points, further k-points of its own for the field's response): 2.0 min on 16 vCPUs (AMD EPYC).", "r²SCAN DFPT Raman tensors and χ⁽²⁾ with their ground state (8 atoms, 4×4×4 k-mesh, 9×9×9 k-mesh for the density and further k-points of its own for the field's response): 12 min on 16 vCPUs (AMD EPYC).", "Together these used 3.7 vCPU-hours."]}}